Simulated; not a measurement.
{"formula": "ScTi2Cu6", "space_group": "R-3m", "property": "orbital make-up of the electronic states", "method": {"name": "r²SCAN, with Löwdin's projections of the states", "program": "our DFT code", "known_error": "In our tests on 61 crystals, our DFT code and VASP agreed within 0.05 eV on a centre and 1 point on a share nine times in ten, but another choice of orbitals often changes a share by 10 to 60% of itself, and typically moves a centre by 0.1 eV, or by 0.3 for an early metal's d and 0.7 for a metal's p."}, "notes": ["Our DFT code projects the states on free atoms' orbitals, made orthogonal by Löwdin's method, and our own script averages over energy, so counts and shares are approximate.", "A shell's centre is the mean energy of the middle 80% of its filled states, over all its element's atoms, and its marks are the means around their 10% and 90% points. Its count includes its share of the bonds, so a formally empty shell has one too.", "Energies are from the Fermi level, and states are counted down to −12 eV, or −17 for Sc 3d and Ti 3d. A shell may have gaps between its marks, so its centre is a mean and needn't be a level. Weight in a distant band can pull a mark far out, and the centre too.", "Densities of states are of both spins, and are converged to about 5%, except beside narrow peaks and in dips. Those at the Fermi level are averaged over about 0.1 eV, so beside a steep edge they take in its tail.", "The rest of the states lies in shells that aren't named, such as most elements' outer s, or in no orbital, as between the atoms. Most metals' empty p shells aren't projected on, so their neighbours' counts and shares take in part of that weight.", "The d shell of Sc is wide enough to take in part of the neighbours' states, so its weight in the filled states and at the Fermi level can be too high.", "The remaining notes are on the crystal's structure and ground state.", "r²SCAN can give a metal moments that are too large, or that the real one lacks, and can choose the wrong order."], "values": {"filled_shells": {"Sc 3d": {"electrons_per_atom": 2.1, "centre_eV": -2.12, "lower_mark_eV": -4.8, "upper_mark_eV": -0.2}, "Ti 3d": {"electrons_per_atom": 3.0, "centre_eV": -1.64, "lower_mark_eV": -4.4, "upper_mark_eV": -0.3}, "Cu 3d": {"electrons_per_atom": 9.7, "centre_eV": -3.21, "lower_mark_eV": -4.2, "upper_mark_eV": -2.1}}, "states_at_the_fermi_level_per_eV_per_atom": 0.67, "mean_states_per_eV_per_atom_in_ranges_from_the_fermi_level": {"−1.5 to 0 eV": 0.65, "−0.3 to 0 eV": 0.65, "0 to 0.3 eV": 0.48, "0 to 1.5 eV": 0.61}, "shares_at_the_fermi_level_percent": {"Ti 3d": 37, "Sc 3d": 21, "Cu 3d": 11, "the rest": 32}, "states_at_the_fermi_level_per_eV_per_atom_of_its_element": {"Sc 3d": 1.26, "Ti 3d": 1.1, "Cu 3d": 0.11}}, "structure": {"cell": {"a": 7.324, "c": 7.952}, "sites": [["Sc", "3a", 0, 0, 0], ["Ti", "6c", 0, 0, 0.3443], ["Cu", "18g", 0.3333, 0, 0.5]], "relaxed_in": "r²SCAN", "starting_structure": "a calculated one from the Alexandria database"}, "ground_state": {"method": "r²SCAN", "program": "our DFT code", "energy_above_hull_meV_per_atom": 76, "magnetic_order": "antiferromagnetic"}, "notes_on_the_results": {"notes": ["Within 1.5 eV of the Fermi level the density of states, per eV and atom and averaged over about 0.1 eV, is highest (1.03) at the upper end of that range. Within 1.5 eV of the Fermi level it is lowest (0.37) at +0.25 eV."]}, "run_times": {"this_property": ["Our DFT code, r²SCAN single point with density of states (18 atoms, 6×6×6 k-mesh, 11×11×11 k-mesh for the density of states, spin-polarised): 85 s on 16 vCPUs (Intel Xeon)."]}}